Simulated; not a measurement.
{"formula": "Al2CO", "space_group": "I-42d", "property": "orbital make-up of the electronic states", "method": {"name": "r²SCAN, with Löwdin's projections of the states", "program": "our DFT code", "known_error": "In our tests on 61 crystals, our DFT code and VASP agreed within 0.05 eV on a centre and 1 point on a share nine times in ten, but another choice of orbitals often changes a share by 10 to 60% of itself, and typically moves a centre by 0.1 eV, or by 0.3 for an early metal's d and 0.7 for a metal's p."}, "notes": ["Our DFT code projects the states on free atoms' orbitals, made orthogonal by Löwdin's method, and our own script averages over energy, so counts and shares are approximate.", "A shell's centre is the mean energy of the middle 80% of its filled states, over all its element's atoms, and its marks are the means around their 10% and 90% points. Its count includes its share of the bonds, so a formally empty shell has one too.", "Energies are from the valence-band top, and states are counted down to −12 eV. A shell may have gaps between its marks, so its centre is a mean and needn't be a level. Weight in a distant band can pull a mark far out, and the centre too.", "The shares of the highest filled and the lowest empty state are means over any states that are degenerate with them. Those within 0.3 eV can differ, since a flatter band nearby can outweigh that state.", "The rest of the states lies in shells that aren't named, such as most elements' outer s, or in no orbital, as between the atoms.", "The remaining notes are on the crystal's structure and ground state.", "The gap in r²SCAN is typically 20 to 30% too narrow, by our tests."], "caution": "Some of these results are doubtful; see the notes after them.", "values": {"filled_shells": {"Al 3p": {"electrons_per_atom": 1.2, "centre_eV": -5.3, "lower_mark_eV": -10.8, "upper_mark_eV": -0.6}, "C 2p": {"electrons_per_atom": 4.0, "centre_eV": -1.61, "lower_mark_eV": -4.2, "upper_mark_eV": -0.3}, "O 2p": {"electrons_per_atom": 5.1, "centre_eV": -5.73, "lower_mark_eV": -7.0, "upper_mark_eV": -3.1}}, "shares_within_0.3_eV_of_the_valence_band_top_percent": {"C 2p": 73, "Al 3p": 17, "O 2p": 4, "the rest": 5}, "shares_within_0.3_eV_of_the_conduction_band_bottom_percent": {"Al 3p": 69, "C 2p": 3, "O 2p": 3, "the rest": 24}, "shares_of_the_highest_filled_state_percent": {"C 2p": 79, "Al 3p": 16, "the rest": 5}, "shares_of_the_lowest_empty_state_percent": {"Al 3p": 71, "O 2p": 2, "C 2p": 2, "the rest": 24}}, "structure": {"cell": {"a": 4.413, "c": 9.179}, "sites": [["Al", "8d", 0.2392, 0.25, 0.125], ["C", "4a", 0, 0, 0], ["O", "4b", 0, 0, 0.5]], "relaxed_in": "r²SCAN", "starting_structure": "a calculated one from the Alexandria database"}, "ground_state": {"method": "r²SCAN", "program": "our DFT code", "energy_above_hull_meV_per_atom": 102, "magnetic_order": "none"}, "notes_on_the_results": {"notes": ["What a shell has below the lowest energy that is counted, as in the 2s bands of N, O and F, is left out, so its count can be short. That limit may run through a band here, so the marks and centres of Al 3p may depend on it.", "The remaining notes are on the crystal's structure and ground state.", "Another structure of this formula, one from the Materials Project in space group Pna2_1, lies 20 meV per atom below the crystal."]}, "run_times": {"this_property": ["Our DFT code, r²SCAN single point with density of states (8 atoms, 7×7×7 k-mesh, 14×14×14 k-mesh for the density of states): 9 s on 16 vCPUs (AMD EPYC)."]}}